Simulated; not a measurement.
{"formula": "Mg2SnF6", "space_group": "P-31m", "property": "Seebeck coefficient against doping and temperature", "of": {"carriers": "electrons"}, "method": {"name": "Boltzmann equation at a constant relaxation time, on r²SCAN's bands with spin–orbit coupling", "program": "The DFT code and BoltzTraP2 26.3.1", "known_error": "In our only tests with gaps over 1 eV in r²SCAN, on three oxides and TiCoSb, whose gaps reach 2.2 eV, it fell short of all 14 measured coefficients, typically by a third."}, "notes": ["BoltzTraP2 interpolated the bands from 108 k-points that symmetry leaves distinct, and misses further points near the edges by about 1 meV.", "Each mass is that of one parabolic band with as many electrons and the same conductivity or Seebeck coefficient.", "The values without an axis are for grains of all orientations side by side.", "While one sign of carrier conducts, the coefficient depends on how the relaxation time changes with energy, and not on its length. The second set of values has scattering in proportion to the density of states, which in doped crystals missed measurements by more, nearly always falling short, and sometimes had the wrong sign.", "The highest power factor is sought among the dopings of 10¹⁷ to 10²¹ per cm³ that give the coefficient the carriers' own sign, and leave the Fermi level within 0.5 eV of the gap.", "Doping only moves the Fermi level in the static crystal's bands, which is crude at 10²¹ per cm³. Phonon drag and polarons are left out, and whether the crystal can be so doped or so heated isn't calculated.", "The remaining notes are on the crystal's structure and ground state.", "The gap of a halide in r²SCAN is typically 25 to 35% too narrow, by our tests."], "structure": {"cell": {"a": 5.255, "c": 5.095}, "sites": [["Mg", "2c", "1/3", "2/3", 0], ["Sn", "1b", 0, 0, 0.5], ["F", "6k", 0.3669, 0, 0.2109]], "relaxed_in": "r²SCAN", "starting_structure": "a calculated one from the Alexandria database"}, "values": {"net_doping_per_cm3": [1e+18, 1e+19, 1e+20, 1e+21], "seebeck_coefficient_microvolt_per_K": {"300 K": [-525, -335, -187, -74], "600 K": [-678, -480, -291, -128], "900 K": [-739, -541, -345, -162]}, "seebeck_coefficient_with_scattering_by_density_of_states_microvolt_per_K": {"300 K": [-406, -213, -58, -26], "600 K": [-542, -346, -164, -58], "900 K": [-628, -430, -239, -91]}, "seebeck_coefficient_by_axis_microvolt_per_K": {"a": {"300 K": [-527, -336, -188, -71], "600 K": [-675, -478, -288, -122], "900 K": [-735, -537, -341, -156]}, "c": {"300 K": [-522, -331, -185, -80], "600 K": [-682, -484, -296, -136], "900 K": [-747, -548, -353, -170]}}, "conductivity_over_relaxation_time_1e18_per_ohm_m_s": {"300 K": [0.033, 0.33, 3.0, 24], "600 K": [0.026, 0.26, 2.5, 21], "900 K": [0.021, 0.21, 2.1, 18]}, "conductivity_over_relaxation_time_by_axis_1e18_per_ohm_m_s": {"a": {"300 K": [0.032, 0.31, 2.9, 23], "600 K": [0.025, 0.25, 2.4, 20], "900 K": [0.02, 0.2, 2.0, 17]}, "c": {"300 K": [0.036, 0.36, 3.3, 26], "600 K": [0.028, 0.28, 2.7, 24], "900 K": [0.024, 0.24, 2.3, 21]}}, "fermi_level_above_the_conduction_band_bottom_eV": {"300 K": [-0.08, -0.02, 0.06, 0.18], "600 K": [-0.25, -0.13, 0.0, 0.16], "900 K": [-0.45, -0.27, -0.09, 0.12]}, "conductivity_mass_in_electron_masses": {"300 K": [0.85, 0.86, 0.93, 1.2], "600 K": [1.1, 1.1, 1.1, 1.3], "900 K": [1.3, 1.3, 1.3, 1.5]}, "seebeck_mass_in_electron_masses": {"300 K": [1.3, 1.3, 1.8, 2.6], "600 K": [2.1, 2.1, 2.2, 2.4], "900 K": [2.2, 2.2, 2.3, 2.3]}, "highest_power_factor_over_relaxation_time_1e10_W_per_m_K2_s": {"300 K": 15, "600 K": 35, "900 K": 48}, "doping_at_that_power_factor_per_cm3": {"300 K": 4e+20, "600 K": 7e+20, "900 K": 9e+20}, "seebeck_coefficient_at_that_power_factor_microvolt_per_K": {"300 K": -112, "600 K": -153, "900 K": -173}, "gap_of_these_bands_eV": 4.59}, "ground_state": {"method": "r²SCAN", "program": "dft", "energy_above_hull_meV_per_atom": 66, "magnetic_order": "none"}, "notes_on_the_results": {"notes": ["The bands have a gap of 4.59 eV, against a gap of 4.65 eV without spin–orbit coupling.", "Within 0.3 eV of their bottom, the conduction bands have minima at A (one valley) and at M (3 valleys, 0.07 eV higher). Valleys with a barrier of under 15 meV between them count as one."]}, "run_times": {"this_property": ["r²SCAN+SOC single point with band energies, 2 runs (9 atoms, 96 k-points): 5 s (bands at 52 k-points) and 14 s (bands at 92 k-points) on 16 vCPUs (AMD EPYC).", "BoltzTraP2, band interpolation and Boltzmann transport (9 atoms, 3 bands, 108 irreducible k-points): 4 s on 4 vCPUs (AMD EPYC).", "BoltzTraP2, band interpolation and search for valleys (9 atoms, 3 bands, 108 irreducible k-points): 2 s on 4 vCPUs (AMD EPYC).", "Together these used 5.5 vCPU-minutes."]}}